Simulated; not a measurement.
{"series": "the reactions of one O vacancy (at O223, a vacancy of O) in a stack of orthorhombic Hf₀.₅Zr₀.₅O₂(100) on amorphous Al₂O₃, by the reagent", "what_changes": "the reagent", "about": "These values are gathered from the members' own records, and the series may have further members that aren't given here. A pair of members is compared in the methods that have both. The methods disagree on it if two put it in opposite orders, each by more than any stated margin, and it's otherwise too close to tell if one is within that margin. Signs are counted likewise. A percentage is null where the mean size is within the margin. Agreement between methods doesn't show that they're right.", "quantities": [{"quantity": "the barrier from the start, in eV", "methods_and_checks": [{"for": ["H that leaves"], "about": "Plane-wave PAW DFT, with waves that fade out about a cutoff of 510 eV and end at 561, the one k-point (¼, ¼, ¼) and 0.01 eV of Gaussian smearing. A learned potential proposed each route, and r²SCAN and HSE06 each relaxed its ends and its elastic band, unless a member's note says otherwise. The other hybrids are single points on HSE06's path, and the other functionals on r²SCAN's. Each member has its own lowest route, so the partner atoms can differ, as well as what the series changes. A route has a start and an end. Each is this route's own local minimum, with the reactants or the products side by side, and their lowest form can lie well under it. Against 10 measured activation energies of H₂'s reaction with dangling bonds and of the H's loss, with zero-point terms, HSE06 was 0.35 eV off on average (16% of their size). That missed our marks, but beat predicting no change between like cases. The others' mean misses were: HISS 0.36 eV (17%), r²SCAN 0.39 eV (18%). At the Si and Ge of a channel, its barriers counted from H₂ in the gas were on average 0.33 eV too low (21%), and its energies to free an H atom 0.48 eV too high (18%). Some of the measured barriers count from H₂ dissolved in the oxide, which could move that first error by 0.1 eV (6%) either way. Those are all in Si, SiGe, SiC or SiO₂, and no other material's, passivant's or step's energy was checked."}, {"for": ["H₂"], "about": "Plane-wave PAW DFT, with waves that fade out about a cutoff of 510 eV and end at 561, the one k-point (¼, ¼, ¼) and 0.01 eV of Gaussian smearing. A learned potential proposed each route, and r²SCAN and HSE06 each relaxed its ends and its elastic band, unless a member's note says otherwise. The other hybrids are single points on HSE06's path, and the other functionals on r²SCAN's. Each member has its own lowest route, so the partner atoms can differ, as well as what the series changes. A route has a start and an end. Each is this route's own local minimum, with the reactants or the products side by side, and their lowest form can lie well under it. A site alone was relaxed once from the clean stack's structure, with no search for lower forms. Against 10 measured activation energies of H₂'s reaction with dangling bonds and of the H's loss, with zero-point terms, HSE06 was 0.35 eV off on average (16% of their size). That missed our marks, but beat predicting no change between like cases. The others' mean misses were: HISS 0.36 eV (17%), r²SCAN 0.39 eV (18%). At the Si and Ge of a channel, its barriers counted from H₂ in the gas were on average 0.33 eV too low (21%), and its energies to free an H atom 0.48 eV too high (18%). Some of the measured barriers count from H₂ dissolved in the oxide, which could move that first error by 0.1 eV (6%) either way. Those are all in Si, SiGe, SiC or SiO₂, and no other material's, passivant's or step's energy was checked."}], "members": [{"member": "H that leaves", "note": "The step is H in the O vacancy → the vacancy + H on a nearby anion, in a cell of charge +1. In r²SCAN the end lies under 0.03 eV below the top, and so is hardly a minimum.", "HSE06": 2.28, "HISS": 2.44, "r²SCAN": 2.35}, {"member": "H₂", "note": "The step is the O vacancy + H₂ → 2 H on its cations. In r²SCAN the start's H₂ is stretched, so it is bound to the site and not free. In r²SCAN another route's start, with the reactants placed otherwise, lies 0.26 eV under this one's, so the barrier from there is that much higher.", "HSE06": 0.14, "HISS": 0.14, "r²SCAN": 0.1, "r²SCAN+rVV10": 0.11, "RPBE": 0.2}], "agreement": {"margin": 0.05, "all methods": {"on_each_member's_sign": {"agree": 2, "disagree": 0}, "on_each_pair's_order": {"agree": 1, "disagree": 0}}, "HISS against HSE06": {"on_each_member's_sign": {"agree": 2, "disagree": 0}, "on_each_pair's_order": {"agree": 1, "disagree": 0}, "mean_difference": 0.08, "mean_absolute_difference_as_percent_of_the_mean_size": 6.6, "mean_absolute_difference_in_changes_between_members_as_percent_of_their_mean_size": 7.5}, "r²SCAN against HSE06": {"on_each_member's_sign": {"agree": 2, "disagree": 0}, "on_each_pair's_order": {"agree": 1, "disagree": 0}, "mean_difference": 0.015, "mean_absolute_difference_as_percent_of_the_mean_size": 4.5, "mean_absolute_difference_in_changes_between_members_as_percent_of_their_mean_size": 5.1}}}, {"quantity": "the reverse barrier, in eV", "methods_and_checks": [{"for": ["H that leaves"], "about": "Plane-wave PAW DFT, with waves that fade out about a cutoff of 510 eV and end at 561, the one k-point (¼, ¼, ¼) and 0.01 eV of Gaussian smearing. A learned potential proposed each route, and r²SCAN and HSE06 each relaxed its ends and its elastic band, unless a member's note says otherwise. The other hybrids are single points on HSE06's path, and the other functionals on r²SCAN's. Each member has its own lowest route, so the partner atoms can differ, as well as what the series changes. A route has a start and an end. Each is this route's own local minimum, with the reactants or the products side by side, and their lowest form can lie well under it. Against 10 measured activation energies of H₂'s reaction with dangling bonds and of the H's loss, with zero-point terms, HSE06 was 0.35 eV off on average (16% of their size). That missed our marks, but beat predicting no change between like cases. The others' mean misses were: HISS 0.36 eV (17%), r²SCAN 0.39 eV (18%). At the Si and Ge of a channel, its barriers counted from H₂ in the gas were on average 0.33 eV too low (21%), and its energies to free an H atom 0.48 eV too high (18%). Some of the measured barriers count from H₂ dissolved in the oxide, which could move that first error by 0.1 eV (6%) either way. Those are all in Si, SiGe, SiC or SiO₂, and no other material's, passivant's or step's energy was checked."}, {"for": ["H₂"], "about": "Plane-wave PAW DFT, with waves that fade out about a cutoff of 510 eV and end at 561, the one k-point (¼, ¼, ¼) and 0.01 eV of Gaussian smearing. A learned potential proposed each route, and r²SCAN and HSE06 each relaxed its ends and its elastic band, unless a member's note says otherwise. The other hybrids are single points on HSE06's path, and the other functionals on r²SCAN's. Each member has its own lowest route, so the partner atoms can differ, as well as what the series changes. A route has a start and an end. Each is this route's own local minimum, with the reactants or the products side by side, and their lowest form can lie well under it. A site alone was relaxed once from the clean stack's structure, with no search for lower forms. Against 10 measured activation energies of H₂'s reaction with dangling bonds and of the H's loss, with zero-point terms, HSE06 was 0.35 eV off on average (16% of their size). That missed our marks, but beat predicting no change between like cases. The others' mean misses were: HISS 0.36 eV (17%), r²SCAN 0.39 eV (18%). At the Si and Ge of a channel, its barriers counted from H₂ in the gas were on average 0.33 eV too low (21%), and its energies to free an H atom 0.48 eV too high (18%). Some of the measured barriers count from H₂ dissolved in the oxide, which could move that first error by 0.1 eV (6%) either way. Those are all in Si, SiGe, SiC or SiO₂, and no other material's, passivant's or step's energy was checked."}], "members": [{"member": "H that leaves", "note": "The step is H in the O vacancy → the vacancy + H on a nearby anion, in a cell of charge +1. In r²SCAN the end lies under 0.03 eV below the top, and so is hardly a minimum.", "HSE06": 0.09, "HISS": 0.12, "r²SCAN": 0.03}, {"member": "H₂", "note": "The step is the O vacancy + H₂ → 2 H on its cations. In r²SCAN the start's H₂ is stretched, so it is bound to the site and not free. In r²SCAN another route's start, with the reactants placed otherwise, lies 0.26 eV under this one's, so the barrier from there is that much higher.", "HSE06": 2.17, "HISS": 2.35, "r²SCAN": 2.17, "r²SCAN+rVV10": 2.15, "RPBE": 2.04}], "agreement": {"margin": 0.05, "all methods": {"on_each_member's_sign": {"agree": 1, "disagree": 0, "too_close_to_tell": 1}, "on_each_pair's_order": {"agree": 1, "disagree": 0}}, "HISS against HSE06": {"on_each_member's_sign": {"agree": 2, "disagree": 0}, "on_each_pair's_order": {"agree": 1, "disagree": 0}, "mean_difference": 0.105, "mean_absolute_difference_as_percent_of_the_mean_size": 9.3, "mean_absolute_difference_in_changes_between_members_as_percent_of_their_mean_size": 7.2}, "r²SCAN against HSE06": {"on_each_member's_sign": {"agree": 1, "disagree": 0, "too_close_to_tell": 1}, "on_each_pair's_order": {"agree": 1, "disagree": 0}, "mean_difference": -0.03, "mean_absolute_difference_as_percent_of_the_mean_size": 2.7, "mean_absolute_difference_in_changes_between_members_as_percent_of_their_mean_size": 2.9}}}, {"quantity": "the reaction energy, in eV", "methods_and_checks": [{"for": ["H that leaves"], "about": "Plane-wave PAW DFT, with waves that fade out about a cutoff of 510 eV and end at 561, the one k-point (¼, ¼, ¼) and 0.01 eV of Gaussian smearing. A learned potential proposed each route, and r²SCAN and HSE06 each relaxed its ends and its elastic band, unless a member's note says otherwise. The other hybrids are single points on HSE06's path, and the other functionals on r²SCAN's. Each member has its own lowest route, so the partner atoms can differ, as well as what the series changes. A route has a start and an end. Each is this route's own local minimum, with the reactants or the products side by side, and their lowest form can lie well under it. Against 10 measured activation energies of H₂'s reaction with dangling bonds and of the H's loss, with zero-point terms, HSE06 was 0.35 eV off on average (16% of their size). That missed our marks, but beat predicting no change between like cases. The others' mean misses were: HISS 0.36 eV (17%), r²SCAN 0.39 eV (18%). At the Si and Ge of a channel, its barriers counted from H₂ in the gas were on average 0.33 eV too low (21%), and its energies to free an H atom 0.48 eV too high (18%). Some of the measured barriers count from H₂ dissolved in the oxide, which could move that first error by 0.1 eV (6%) either way. Those are all in Si, SiGe, SiC or SiO₂, and no other material's, passivant's or step's energy was checked."}, {"for": ["H₂"], "about": "Plane-wave PAW DFT, with waves that fade out about a cutoff of 510 eV and end at 561, the one k-point (¼, ¼, ¼) and 0.01 eV of Gaussian smearing. A learned potential proposed each route, and r²SCAN and HSE06 each relaxed its ends and its elastic band, unless a member's note says otherwise. The other hybrids are single points on HSE06's path, and the other functionals on r²SCAN's. Each member has its own lowest route, so the partner atoms can differ, as well as what the series changes. A route has a start and an end. Each is this route's own local minimum, with the reactants or the products side by side, and their lowest form can lie well under it. A site alone was relaxed once from the clean stack's structure, with no search for lower forms. Against 10 measured activation energies of H₂'s reaction with dangling bonds and of the H's loss, with zero-point terms, HSE06 was 0.35 eV off on average (16% of their size). That missed our marks, but beat predicting no change between like cases. The others' mean misses were: HISS 0.36 eV (17%), r²SCAN 0.39 eV (18%). At the Si and Ge of a channel, its barriers counted from H₂ in the gas were on average 0.33 eV too low (21%), and its energies to free an H atom 0.48 eV too high (18%). Some of the measured barriers count from H₂ dissolved in the oxide, which could move that first error by 0.1 eV (6%) either way. Those are all in Si, SiGe, SiC or SiO₂, and no other material's, passivant's or step's energy was checked."}], "members": [{"member": "H that leaves", "note": "The step is H in the O vacancy → the vacancy + H on a nearby anion, in a cell of charge +1. In r²SCAN the end lies under 0.03 eV below the top, and so is hardly a minimum.", "HSE06": 2.18, "HISS": 2.32, "r²SCAN": 2.33}, {"member": "H₂", "note": "The step is the O vacancy + H₂ → 2 H on its cations. In r²SCAN the start's H₂ is stretched, so it is bound to the site and not free. In r²SCAN another route's start, with the reactants placed otherwise, lies 0.26 eV under this one's, so the barrier from there is that much higher.", "HSE06": -2.03, "HISS": -2.21, "r²SCAN": -2.08, "r²SCAN+rVV10": -2.05, "RPBE": -1.84}], "agreement": {"margin": 0.05, "all methods": {"on_each_member's_sign": {"agree": 2, "disagree": 0}, "on_each_pair's_order": {"agree": 1, "disagree": 0}}, "HISS against HSE06": {"on_each_member's_sign": {"agree": 2, "disagree": 0}, "on_each_pair's_order": {"agree": 1, "disagree": 0}, "mean_difference": -0.02, "mean_absolute_difference_as_percent_of_the_mean_size": 7.6, "mean_absolute_difference_in_changes_between_members_as_percent_of_their_mean_size": 7.6}, "r²SCAN against HSE06": {"on_each_member's_sign": {"agree": 2, "disagree": 0}, "on_each_pair's_order": {"agree": 1, "disagree": 0}, "mean_difference": 0.05, "mean_absolute_difference_as_percent_of_the_mean_size": 4.8, "mean_absolute_difference_in_changes_between_members_as_percent_of_their_mean_size": 4.8}}}]}